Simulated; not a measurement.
{"capacitor": "A film of polar (Pca2₁) Hf₀.₅Zr₀.₅O₂ (001), 8 cation planes thick, at the polar bulk's lattice, between TiN(110) electrodes", "model": "It's a periodic stack at 0 K, which starts as one domain with abrupt, coherent interfaces, though the search may move their outermost anions. One slab of the electrode joins the film's top to the next image's bottom, which shorts the capacitor. The cell's area is 79.2 Å², each plane has 6 of the film's cations, and the electrodes are strained onto it. The alloy is one ordered arrangement, with the same composition in every layer, so its gap can differ from a random alloy's. Unless a change is named, the film starts stoichiometric, with each face ending in half of a plane of O, one for each outermost cation. Polarisation is counted from the cubic fluorite's, with every O kept between its two planes of cations.", "method": "Plane-wave PAW DFT in VASP 6.6.1 at 520 eV, with 2 irreducible k-points, Gaussian smearing of 0.15 eV and no spin. For each face the learned potential PET-MAD proposed structures, from a basin-hopping search of the registry and the outermost atoms' places, at one orientation of the electrode. Where it found several low ones, they were ranked by three DFT steps each, in a film of 6 cation planes whose middle was held as in the bulk. The whole stack's atoms and its third cell vector were then relaxed in r²SCAN+rVV10, with PET-MAD proposing the steps. Every other method is a single point on that structure. A barrier is the distance from the Fermi level to the film's band edge, extrapolated to its outermost cations along the straight line of the electrostatic potential at its middle's atoms, whose slope is the field. In a polar (001) fluorite that line is fitted with a tail from each face, which falls to 31% a plane, so its field is the one that the middle would have without the faces' distortions. r²SCAN+rVV10's edges are those of a crystal that repeats the film's middle, on a Γ-centred mesh and without spin–orbit coupling. Each other method's edges are those, moved by its difference from r²SCAN+rVV10 in the bulk. r²SCAN+rVV10, PBEsol, LDA and RPBE, whose gaps are too small, are each self-consistent in the whole stack, as is TASK, whose gap is wider. The values with HSE06's edges keep r²SCAN+rVV10's potential and Fermi level in the stack. The polarisation is the Berry phase of the crystal that repeats the middle, and the displacement field adds the electrons' response to the film's field, by PBEsol's optical permittivity. A layer's offset is null where it lacks a fifth or more of the bulk's anions. A contact is a pair within 1.2 times the sum of its covalent radii, and isn't a bond where anions lie between two metals.", "known_errors": "These ideal interfaces miss our marks against measured ones, which are rough, oxidised and full of defects. Our 52 barriers with HSE06's edges are a mean of 0.6 eV (28%) off, counting three that we couldn't calculate as wholly wrong, and their changes between electrodes 0.47 eV (94%), with 71% of signs right. In GaN the Fermi level always came out too near the valence band, by up to 1.2 eV. In our own tests, HSE06 in the whole stack differed from its edges alone by a mean of 0.15 eV, and by up to 0.7 (25%). An electrode twice as thick moved two stacks' barriers by up to 0.07 eV (3%), and Quantum ESPRESSO matched VASP's PBEsol barriers to a mean of 0.01 eV (under 1%). The barriers' changes on switching also miss our mark. Eight are a mean of 0.7 eV (130%) from measured ones, which is worse than guessing no change. SrRuO₃'s screening length on BaTiO₃ is 2.1 and 3.4 times two measured ones. An electrode twice as thick moved two stacks' changes by 0.05 eV (14 and 10%). Faces of nearly the same energy can have very different barriers, and the search can miss a lower one. Between HfO₂, Hf₀.₅Zr₀.₅O₂ and ZrO₂ on one electrode, beyond the usual shift between those films, 30% of the barriers differed by over 0.25 eV (14% of their mean), and the worst by 2.5 eV, which can reverse the change on switching. So such a difference may come from the face that was found, and not from the film or electrode.", "numerical_checks": "The relaxation took 10 DFT points, and left a largest force of 0.029 eV/Å. With the faces' tails fitted, r²SCAN+rVV10's voltage across the film, as the top's barrier less the bottom's, is -1.41 V, where a plain line gives -1.13. A single point with spin ended with no moment over 0.05 µB. A finer k-mesh moves PBEsol's barriers by up to 0.022 eV (0.5% of its gap), and the voltage across the film from -1.323 to -1.295 V (by 2%).", "the_film's_bulk": {"lattice": "stress-free", "atoms_in_its_cell": 12, "that_cell's_r²SCAN+rVV10_edges_A": [5.245, 5.035, 5.057], "angles_deg": [90.0, 90.0, 90.0], "gaps_eV": {"r²SCAN+rVV10": 4.59, "PBEsol": 4.03, "LDA": 3.97, "RPBE": 4.14, "TASK": 5.33, "HSE06": 5.75}, "the_polar_phase's_r²SCAN+rVV10_polarisation_across_the_film_uC_per_cm2": 54.7, "its_PBEsol_optical_permittivity": 5.22}, "the_electrodes": {"crystal": "rock-salt TiN", "face": "TiN(110)", "r²SCAN+rVV10_bulk_a_b_c_A": [4.222, 4.222, 4.222], "principal_strains_to_fit_the_film_percent": [3.3, 1.4], "atomic_planes": 6, "atoms_in_its_first_plane": {"Ti": 6, "N": 6}}, "on_switching": {"about": "The downward state is the upward one inverted. Each polarity has its own lowest interfaces, so these include any change in their bonding or registry, which a real electrode may not follow. The effective screening length is ε₀ times the barrier's change over the displacement field's, and is negative where that bonding outweighs the imperfect screening.", "either_electrode": {"electron_barrier_with_the_polarisation_pointing_away_less_towards_it_eV": {"r²SCAN+rVV10": 1.41, "PBEsol": 1.32, "LDA": 1.34, "RPBE": 1.32, "TASK": 1.48, "the_methods_agree_in_sign": "yes", "PBEsol_on_a_finer_k-mesh": 1.3}, "r²SCAN+rVV10_effective_screening_length_A": 0.172}}, "polarised_upwards": {"outcome": "It stays polar, with 73% of the bulk's polarisation across its middle.", "between_the_outermost_cation_planes_A": 17.91, "barriers_at_the_bottom_and_top_eV": {"HSE06's edges on r²SCAN+rVV10's line-up": {"for_electrons": [2.42, 1.0], "for_holes": [3.32, 4.73]}, "r²SCAN+rVV10": {"for_electrons": [1.99, 0.58], "for_holes": [2.58, 3.99]}, "PBEsol": {"for_electrons": [1.82, 0.5], "for_holes": [2.19, 3.51]}, "LDA": {"for_electrons": [1.8, 0.46], "for_holes": [2.16, 3.5]}, "RPBE": {"for_electrons": [1.85, 0.53], "for_holes": [2.27, 3.59]}, "TASK": {"for_electrons": [2.26, 0.78], "for_holes": [3.05, 4.53]}, "PBEsol_on_a_finer_k-mesh": {"for_electrons": [1.8, 0.5], "for_holes": [2.21, 3.51]}}, "upward_field_in_the_film_MV_per_cm": {"r²SCAN+rVV10": -7.9, "PBEsol": -7.4, "LDA": -7.5, "RPBE": -7.4, "TASK": -8.2}, "r²SCAN+rVV10_in_the_middle": {"upward_polarisation_of_its_structure_at_no_field_uC_per_cm2": 40.0, "upward_displacement_field_uC_per_cm2": 36.4, "strain_across_the_film_percent": 0.5}, "r²SCAN+rVV10_cation_planes_from_the_bottom": {"height_A": [0.0, 2.54, 5.12, 7.66, 10.2, 12.75, 15.28, 17.91], "cations'_offset_above_their_layer's_anions_A": [null, 0.16, 0.21, 0.22, 0.22, 0.21, 0.17, null], "that_offset_in_the_bulk_A": [0.29, 0.29, 0.29, 0.29, 0.29, 0.29, 0.29, 0.29], "states_at_the_Fermi_level_per_eV_and_cation": [0.039, 0.002, 0.00017, 2.2e-05, 8.1e-05, 0.00092, 0.01, 0.15], "nearest_phase_of_each_pair_of_neighbouring_layers": ["polar upwards, but distorted", "polar upwards", "polar upwards", "polar upwards", "polar upwards", "polar upwards", "polar upwards, but distorted"], "cations'_mean_Bader_charge_e": [2.58, 2.66, 2.67, 2.67, 2.67, 2.66, 2.65, 2.44]}, "r²SCAN+rVV10_interfaces": {"bottom": {"outermost_cations_to_the_electrode's_first_plane_A": 2.45, "that_plane's_buckling_A": 0.27, "outermost_non-metals'_heights_beyond_those_cations_A": {"O": [1.03, 1.03, 1.07, 1.12, 1.19, 1.22]}, "contacts_from_the_film_to_the_electrode": [{"pair": "O–Ti", "per_nm2": 15.1, "shortest_and_mean_A": [2.01, 2.09]}, {"pair": "Zr–N", "per_nm2": 3.8, "shortest_and_mean_A": [2.24, 2.44]}, {"pair": "Hf–N", "per_nm2": 3.8, "shortest_and_mean_A": [2.46, 2.7]}, {"pair": "Zr–Ti", "per_nm2": 11.4, "shortest_and_mean_A": [2.84, 3.34]}, {"pair": "Hf–Ti", "per_nm2": 10.1, "shortest_and_mean_A": [2.86, 3.38]}], "the_film_is_reconstructed_here": "Its atoms under the outermost cations lie up to 0.9 Å from the bulk's sites.", "Bader_charge_of_the_electrode's_nearer_half_e_per_nm2": 1.9, "outermost_non-metals'_mean_Bader_charges_e": {"O": -1.34}, "search": "PET-MAD relaxed 192 structures, and DFT tried 4. In J/m² over the chosen one they had 0.00, 0.07, 0.06, 0.32 in r²SCAN+rVV10, roughly, and 0.00, 0.05, 0.07, 0.32 on PET-MAD."}, "top": {"outermost_cations_to_the_electrode's_first_plane_A": 2.07, "that_plane's_buckling_A": 0.42, "outermost_non-metals'_heights_beyond_those_cations_A": {"O": [0.69, 0.7, 0.75, 0.78, 0.8, 0.85]}, "contacts_from_the_film_to_the_electrode": [{"pair": "O–Ti", "per_nm2": 15.1, "shortest_and_mean_A": [2.02, 2.1]}, {"pair": "Zr–N", "per_nm2": 6.3, "shortest_and_mean_A": [2.08, 2.34]}, {"pair": "Hf–N", "per_nm2": 5.0, "shortest_and_mean_A": [2.14, 2.29]}, {"pair": "Zr–Ti", "per_nm2": 15.1, "shortest_and_mean_A": [2.76, 3.25]}, {"pair": "Hf–Ti", "per_nm2": 13.9, "shortest_and_mean_A": [2.94, 3.24]}], "the_film_is_reconstructed_here": "Its outermost cations lie up to 1.4 Å from the bulk's sites, and its atoms under the outermost cations lie up to 0.9 Å from the bulk's sites.", "Bader_charge_of_the_electrode's_nearer_half_e_per_nm2": 0.36, "outermost_non-metals'_mean_Bader_charges_e": {"O": -1.35}, "search": "PET-MAD relaxed 192 structures, and DFT tried 3. In J/m² over the chosen one they had 0.00, 0.02, 0.02 in r²SCAN+rVV10, roughly, and 0.00, 0.00, 0.02 on PET-MAD."}}, "r²SCAN+rVV10_structure": {"formula": "O96Hf24Zr24Ti36N36", "cell_A": [[5.245, 0.0, 0.0], [0.005, 15.105, 0.0], [1.711, 2.299, 29.753]], "only_these_atoms_are_printed": "those from 0.7 Å inside the outermost cations' planes to 3.7 Å outside", "atoms_x_y_z_A": "Ti 1.19 9.79 -2.57; Ti 2.97 7.35 -2.53; Ti 4.78 12.40 -2.52; Ti 4.58 4.70 -2.51; Ti 1.08 2.27 -2.51; N 1.17 6.04 -2.50; Ti 2.88 14.84 -2.46; N 2.97 11.18 -2.43; N 4.68 8.63 -2.41; N 4.65 0.92 -2.36; N 2.87 3.41 -2.31; N 1.22 13.59 -2.30; O 0.54 11.19 -1.22; O 1.84 0.91 -1.19; O 3.86 13.60 -1.12; O 0.35 3.50 -1.07; O 3.82 6.01 -1.03; O 1.87 8.69 -1.03; Zr 2.36 12.19 -0.53; Hf 0.10 15.00 -0.24; Zr 2.50 2.46 0.03; Hf 0.24 9.72 0.15; Hf 5.11 4.90 0.29; Zr 2.67 7.31 0.30; O 3.76 10.97 0.60; O 3.69 0.95 0.65; Zr 2.66 9.94 17.52; Hf 4.80 1.95 18.00; Zr 2.81 4.62 18.06; Hf 0.87 7.20 18.28; Zr 1.59 14.68 18.43; O 4.55 5.86 18.60; O 1.11 10.90 18.61; O 3.15 0.87 18.66; O 4.95 13.42 18.69; O 1.13 3.26 18.71; O 2.68 8.30 18.76; N 1.91 5.86 19.76; N 3.77 3.34 19.79; N 0.41 0.82 19.81; N 3.68 10.81 19.96; N 0.18 8.29 19.99; N 2.17 13.47 20.02; Ti 0.24 4.57 20.03; Ti 3.66 7.09 20.06; Ti 2.08 2.10 20.07; Ti 3.98 14.64 20.09; Ti 0.10 11.93 20.09; Ti 1.98 9.66 20.18; Ti 2.83 4.59 21.32; Ti 4.74 2.04 21.37; Ti 2.88 12.18 21.38; Ti 1.15 7.02 21.39; Ti 4.57 9.52 21.41; N 4.59 5.82 21.43; Ti 1.17 14.67 21.44; N 2.96 0.81 21.44; N 1.15 3.33 21.45; N 4.69 13.35 21.48; N 2.84 8.31 21.51; N 1.08 10.87 21.51"}}, "run_times": ["r²SCAN+rVV10 relaxation of the film's bulk crystal in VASP (12 atoms): 974 s on 32 vCPUs (AMD EPYC).", "r²SCAN+rVV10, PBEsol, LDA, RPBE, TASK band edges of the film's bulk crystal in VASP (12 atoms): 110 s on 32 vCPUs (AMD EPYC).", "HSE06 band edges of the film's bulk crystal in VASP (12 atoms): 2,856 s on 32 vCPUs (AMD EPYC).", "r²SCAN+rVV10 Berry phases and PBEsol optical permittivity of the film's bulk crystal in VASP (12 atoms): 1,084 s on 32 vCPUs (AMD EPYC).", "r²SCAN+rVV10 relaxation of an electrode's bulk crystal in VASP (8 atoms): 752 s on 16 vCPUs (AMD EPYC).", "search for an interface's structure with the learned potential PET-MAD, 2 runs (144 atoms): 962 to 1,122 s each on 32 vCPUs (AMD EPYC).", "first relaxation of a capacitor with the learned potential PET-MAD, 7 runs (180 to 216 atoms): 18 to 32 s each on 8 vCPUs (AMD EPYC).", "r²SCAN+rVV10 relaxation of a capacitor in VASP, with steps from PET-MAD, 8 runs (180 to 216 atoms): 3,354 to 13,504 s each on 32 vCPUs (AMD EPYC).", "r²SCAN+rVV10 single point of a capacitor in VASP, with Bader charges by critic2 (216 atoms): 2,366 s on 32 vCPUs (AMD EPYC).", "PBEsol, LDA, RPBE single points of a capacitor in VASP (216 atoms): 3,635 s on 32 vCPUs (AMD EPYC).", "PBEsol single point of a capacitor in VASP (216 atoms): 2,787 s on 32 vCPUs (AMD EPYC).", "r²SCAN+rVV10 single point of a capacitor with spin in VASP (216 atoms): 3,544 s on 32 vCPUs (AMD EPYC).", "TASK single point of a capacitor in VASP (216 atoms): 3,097 s on 32 vCPUs (AMD EPYC).", "r²SCAN+rVV10 band edges and Berry phase of a crystal that repeats the film's middle in VASP (12 atoms): 121 s on 32 vCPUs (AMD EPYC)."]}